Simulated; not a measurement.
{"material": "amorphous Zn₅₂Si₃₀W₁₈ oxide", "nominal_atomic_percent": {"O": 62.41, "Si": 11.28, "W": 6.77, "Zn": 19.55}, "how_its_cells_were_made": "The learned potential PET-MAD-S 1.6 cooled 6 melts of about 100 atoms (starting temperature 3100 to 4300 K) at 69 to 94 K/ps, with its pressure corrected to DFT's, to 45% of their starting temperature, and then to 300 K in a few ps. VASP, in r²SCAN+rVV10 without spin, then relaxed each glass's atoms and volume at 0 K. Springs kept the hot anions from pairing. So fast a quench leaves more disorder than a real glass has, and the composition may really crystallise or unmix.", "cell": "Number 5 of 6. One cell's values scatter about the glass's.", "atoms_in_the_cell": {"O": 63, "Si": 11, "W": 7, "Zn": 20}, "structure": {"method": "A learned potential's quench, last relaxed in r²SCAN+rVV10 by our DFT code.", "cubic_cell_side_angstrom": 11.076, "positions_angstrom": {"O": [[5.05, 8.32, 3.59], [7.67, 8.47, 7.89], [0.57, 3.56, 9.55], [3.58, 6.45, 5.97], [5.99, 9.37, 6.03], [1.49, 0.83, 5.04], [5.09, 1.64, 8.14], [10.27, 7.94, 7.69], [9.82, 2.44, 3.07], [10.53, 5.95, 9.39], [3.04, 7.13, 1.19], [8.62, 7.12, 5.3], [3.61, 0.19, 9.76], [6.32, 0.99, 5.78], [0.21, 10.26, 6.63], [5.33, 7.53, 7.85], [2.8, 9.26, 7.83], [4.4, 0.87, 3.96], [8.19, 1.48, 0.44], [3.11, 3.13, 10.71], [4.42, 2.79, 5.84], [1.2, 8.42, 9.88], [4.0, 3.75, 2.71], [4.02, 6.02, 9.77], [5.92, 5.56, 3.72], [1.09, 3.62, 2.52], [9.01, 9.23, 10.8], [8.33, 10.57, 6.13], [7.9, 8.72, 2.19], [5.28, 10.46, 1.64], [10.94, 1.66, 7.34], [6.56, 3.38, 10.28], [5.07, 5.31, 1.02], [9.69, 10.94, 8.68], [6.26, 2.85, 4.01], [10.33, 5.47, 6.92], [10.41, 5.53, 3.09], [1.25, 0.15, 9.03], [2.63, 2.6, 7.71], [1.56, 6.58, 7.68], [7.36, 4.13, 1.8], [6.93, 10.37, 3.83], [7.42, 5.26, 7.23], [2.08, 9.07, 4.95], [3.9, 8.59, 10.27], [0.51, 3.64, 5.22], [0.77, 10.53, 2.84], [8.91, 4.27, 4.83], [0.45, 5.47, 0.64], [6.15, 0.76, 10.32], [6.89, 6.42, 10.36], [11.05, 7.77, 1.94], [1.85, 10.1, 0.52], [8.41, 2.68, 7.9], [9.55, 3.92, 10.89], [5.8, 7.99, 1.0], [2.37, 1.28, 1.69], [5.64, 2.26, 1.37], [4.87, 4.15, 8.07], [9.03, 6.37, 0.99], [10.24, 9.39, 4.5], [10.92, 0.86, 0.73], [5.69, 10.16, 8.46]], "Si": [[6.11, 8.9, 7.57], [4.19, 2.8, 7.43], [0.02, 6.58, 7.99], [10.48, 6.29, 1.63], [6.67, 2.0, 0.14], [10.89, 4.72, 10.41], [0.06, 0.16, 7.93], [5.27, 1.83, 4.83], [6.87, 10.59, 5.42], [1.2, 0.21, 1.41], [5.1, 0.39, 9.18]], "W": [[4.51, 6.86, 0.25], [8.76, 5.52, 6.02], [5.79, 4.08, 2.7], [10.83, 3.79, 3.63], [2.55, 9.56, 9.56], [6.13, 9.23, 2.54], [0.84, 10.29, 4.72]], "Zn": [[6.8, 3.53, 8.32], [4.77, 6.72, 4.64], [1.41, 2.33, 6.26], [2.1, 2.0, 9.56], [3.95, 6.05, 7.79], [2.43, 7.88, 6.48], [1.44, 8.22, 0.81], [9.67, 8.83, 2.8], [7.88, 7.82, 0.32], [9.35, 8.86, 6.19], [9.34, 11.07, 10.89], [4.26, 1.01, 2.08], [7.83, 4.95, 0.15], [8.56, 0.95, 7.28], [10.14, 2.99, 8.54], [4.64, 4.07, 10.26], [6.96, 6.66, 8.54], [2.65, 3.24, 1.44], [9.69, 2.44, 1.14], [9.28, 8.93, 9.0]]}}, "density": {"method": "The volume that VASP's r²SCAN+rVV10 gave after the learned potential's quench.", "known_error": "It was 4% from the measured density (root mean square) in 45 oxide glasses and dense films.", "g_per_cm3": 4.78}, "thermal_conductivity": {"method": "Calculated by the harmonic theory of Allen and Feldman, in r²SCAN+rVV10 without spin, by our plane-wave PAW DFT code. That relaxed the cell's atoms again at its volume, to 0.003 eV/Å, and found its force constants by perturbation theory, at 500 eV and Γ. They were interpolated to 4×4×4 wavevectors, with the long-ranged forces of the Born charges. A mode's diffusivity sums its couplings to the others by the heat flux, and we gave that sum's delta function a Gaussian's standard deviation of 1.1 meV, which is four spacings of the lower half of the modes. The modes have Bose–Einstein statistics, and the structure is frozen at every temperature. Anharmonicity, the long free paths of sound waves, any electrons' heat and a film's interfaces are left out.", "known_error": "It usually reads low, and it failed its check on films. For about 55 bulk oxide glasses at room temperature, it gave a median 0.8 of the measured value, and 0.65 to 1.1 for eight in ten. About a quarter of those were measured as diffusivities, which we multiplied by our own heat capacities. For 19 oxide and nitride films the median was 0.8 too, but that range was 0.5 to 1.6, and it predicted the changes between one laboratory's films no better than assuming none. In–Zn and In–Ga–Zn oxides read 0.45 to 0.75, and no oxide of Hf or Zr could be checked. Other temperatures are nearly unchecked, and the cold values can be much lower still, as Si₃N₄'s was at 100 K.", "cautions": ["Some of these results are doubtful; see the notes after them."], "at_300_k_w_per_m_k": 0.583, "along_x_y_and_z_at_300_k_w_per_m_k": [0.505, 0.589, 0.656], "by_temperature_w_per_m_k": {"100 K": 0.36, "150 K": 0.454, "200 K": 0.512, "250 K": 0.553, "300 K": 0.583, "400 K": 0.623, "500 K": 0.648, "600 K": 0.664}, "notes_on_the_results": {"cautions": ["In this cell, some interpolated modes away from Γ are imaginary, and are left out."]}}, "dielectric_response": {"method": "Perturbation theory in r²SCAN+rVV10 by our DFT code, on a shifted 2×2×2 mesh, with the ions' part from the harmonic modes at Γ. One soft mode can dominate that part in a cell.", "known_error": "These weren't themselves checked against measurements. In 356 oxide cells both constants were a median 2% above those of a method in VASP, whose static constant erred by about 25% against measured oxides. That one was 1.6 to 1.8 times too high for five of nine films with much La or Zr, and only 0.4 to 0.6 of the four highest measured constants, those of Nb₂O₅, SrTa₂O₆, LaLuO₃ and a bismuth borate.", "electronic_dielectric_constant": 3.25, "static_dielectric_constant": 9.5, "mean_born_charges_e": {"O": -1.85, "Si": 3.39, "W": 5.12, "Zn": 2.15}}, "run_times": ["r²SCAN+rVV10 relaxation, perturbation theory with a field and Allen–Feldman sums in our DFT code (101 atoms): 579 s on 16 vCPUs (AMD EPYC)."]}